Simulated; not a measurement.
{"fragment": "SiHCl2", "formula": "SiHCl2", "covered_by": "F*, 16 in the cell, or 10.1 a nm²", "face": "MnP-type RhSi(011)", "about": "Part of a network of reactions for the thermal atomic layer deposition of RhSi on itself. The slab was cut from the crystal at rev-vdW-DF2's lattice (a = 5.570, b = 3.107, c = 6.393 Å), and is 7.0 Å thick, with its lowest 50% of atoms held and Si outermost. In rev-vdW-DF2 it had the lowest surface energy of 38 endings of 9 low-index faces that aren't polar, each in its smallest cell, at chemical potentials midway between those of the film's equilibria with its two neighbouring solids. In rev-vdW-DF2's tests of this slab with Cl, CO and an adatom, a finer k-mesh than the energies' moved an energy of adsorption by up to 0.02 eV (1.2%), and more held layers by 0.05 eV (3.8%), where the percentages are of those energies' mean size. The film is taken to be this form of the crystal, though it may grow in another, or be amorphous.", "method": "Plane-wave PAW DFT in our DFT code. rev-vdW-DF2 made the structures and vibrations, from starts that learned potentials proposed, and r²SCAN+rVV10, optB88-vdW and RPBE are single points on those structures. optB88-vdW is close kin to rev-vdW-DF2, so their agreement shows little. RPBE has no dispersion, so it binds large fragments too weakly, to the slab and to each other. A star marks what is adsorbed. Energies are electronic, with no zero-point energy unless they say so. PET-MAD ran with D3 dispersion. The slab is Rh48Si48, with its lowest 48 atoms held, in a cell of 1.58 nm² by 22.5 Å, with a dipole correction. Its k-mesh is 2×2 shifted for structures and 2×2 shifted for energies, which are extrapolated from a Gaussian smearing of 0.2 eV. Each energy had a search for lower electronic states. rev-vdW-DF2's also tested for a magnet, and the other methods have spin only where it found one. In a bond or a structure the slab's atoms are marked (s) and the layer's (l), and z is from the slab's highest atom under the layer alone. Atoms count as bonded within 1.22 times the sum of their covalent radii plus 0.1 Å, and hollows of different stacking aren't told apart. Wavenumbers are with the slab held still, so by the reduced mass the stretch of a bond to one of its atoms is too low, by up to about half where that atom is much the lighter. The layer is held still too, so the stretch of a heavy atom's bond to one of its light atoms can be several times too low. The layer's copies are spectators, and whatever the equation names is added to them. Every structure has that same count, which stay whole on the slab but are arranged anew, and its energy is taken against the layer alone, as its own search arranged it, which needn't be the lowest way. What is added can squeeze the spectators into the rest of a small cell, which can cost more than on a wide face at this coverage. Only a metal atom that is added, bare or in a complex, may bond to spectators, and not if one of its ligands is their like. Any other bond to one counts as another species, and so as another step. Whether such a layer would form, or last at a process's temperature, isn't tested here.", "the_layer_alone_in_rev-vdW-DF2": {"copies_by_their_bonds": {"F to 1 Si": 13, "F to 1 Rh and 1 Si": 3}, "it_rebuilds_the_face": "It moves atoms of the slab by up to about 1.8 Å."}, "known_errors": ["Against 9 binding energies of H, O and small molecules on Ru, Rh and Ir, derived from measurements, the mean absolute error was 0.33 eV (29% of the mean size) in rev-vdW-DF2, 0.49 (43%) in r²SCAN+rVV10, 0.33 (29%) in optB88-vdW and 0.29 (25%) in RPBE. In rev-vdW-DF2, all of them were too strong. RPBE's error is mostly that of NH₃ and two alkanes, which it binds too weakly or not at all. In rev-vdW-DF2, 7 differences between them of over 0.2 eV (0.61 on average) were 25% off, and 100% had the right sign. So rev-vdW-DF2 missed our pass mark (0.2 eV and 25%, with differences under 50% off and 85% right in sign). Trends between faces are barely tested. No measured case had a halogen, a precursor or a large ligand, or was on Mo or a compound.", "That check is of clean faces. Among spectators only two values were checked, water's binding among O on Ru and CO's barrier to burning among O on Rh (with 0.44 of a layer, against the measured 0.5), and the mean absolute error was 0.18 eV (20% of the mean size) in rev-vdW-DF2, 0.33 (37%) in r²SCAN+rVV10, 0.18 (21%) in optB88-vdW and 0.27 (30%) in RPBE. These are too few for a pass.", "A lower arrangement may exist. A fragment that is no step's reactant has seldom had such a start.", "Of 161 random states and tops on covered faces, a search twice as long from another seed found one lower by over 0.1 eV for 29 (18%), by 1.12 eV at most, and only a higher one for 25. It found one for 1 of the 2 that had none.", "In 14 random cases with no spin in the narrower cells, VASP's r²SCAN+rVV10 gave the saddles' heights over their two ends within 0.008 eV of this program's on average (1.0% of their mean size), and 0.04 eV at worst."], "search": "The learned potential PET-MAD relaxed 120 starts, and then 64 changes to the lowest. Some were set aside, as a spectator rose out of contact with the slab (13 starts); it broke up (13 starts); one of the slab's atoms left its site (11 starts); it bonded to a spectator (7 starts). Another learned potential relaxed the lowest again. DFT relaxed 5 of the proposed structures.", "reaction": "2 HCl(g) + SiH4(g) → SiHCl2* + 2.5 H2(g)", "its_energy_eV": {"covered": {"rev-vdW-DF2": -2.72, "r²SCAN+rVV10": -3.02, "optB88-vdW": -2.71, "RPBE": -1.16, "range": "1.86 eV, 77% of their mean size (0.31 eV without RPBE)", "signs": "agree"}, "clean": {"rev-vdW-DF2": -3.05, "r²SCAN+rVV10": -3.23, "optB88-vdW": -3.02, "RPBE": -2.01}}, "rise_from_the_clean_face_eV": {"rev-vdW-DF2": 0.33, "r²SCAN+rVV10": 0.21, "optB88-vdW": 0.31, "RPBE": 0.86, "range": "0.65 eV, 152% of their mean size (0.12 eV without RPBE)", "signs": "agree"}, "in_rev-vdW-DF2": {"bonded": "Si to 2 Rh; H to 1 Rh; Cl to 1 Rh", "bonded_on_the_clean_face": "Cl to 1 Si; Si to 2 Rh; H to 1 Rh", "bonds_to_the_slab_Å": {"Si2–Rh(s)": [2.28, 2.61], "H3–Rh(s)": [1.66], "Cl4–Rh(s)": [2.63]}, "own_bonds_Å": {"Cl1–Si2": 2.04, "Si2–H3": 1.74, "Si2–Cl4": 2.15}, "bader_charge_e": 0.37, "bader_charges_e": {"Cl1": -0.65, "Si2": 1.96, "H3": -0.33, "Cl4": -0.61}, "work_function_eV": {"the_layer_alone": 6.68, "with_it": 6.39}, "wavenumbers_cm-1": "57 100 129 142 164 211 253 418 567 595 975 1671", "to_the_nearest_spectators_Å": ["H3–F(l) 2.23", "H3–F(l) 2.38", "Si2–F(l) 2.94"], "structure_Å": "Cl1 0.00 0.00 1.82; Si2 0.41 0.75 -0.03; H3 1.70 -0.40 -0.22; Cl4 1.69 2.42 0.46; Rh(s) -0.67 0.93 -2.03; Rh(s) 1.49 -0.79 -1.82; Rh(s) 1.15 3.64 -1.81; F(l) 3.70 0.07 0.67; F(l) 1.98 -2.64 0.51; F(l) -1.18 3.12 0.69"}, "doubts": ["Some of these results are doubtful; see the notes after them."], "notes_on_the_results": {"doubts": ["SiHCl2*, with the layer, moves an atom of the slab by about 1.64 Å, so it doesn't simply lie on the face as that was cut.", "In rev-vdW-DF2 4 of 5 starts of SiHCl2* on the clean face didn't stay as they were. The lowest of those became SiHCl* + Cl*, 0.38 eV below the given state, which may be short-lived."]}, "run_times": ["a search for a fragment's layers with the learned potential PET-MAD (128 atoms): 7,575 s on 16 vCPUs (AMD EPYC).", "anneals by molecular dynamics, and relaxations with a learned potential, and not DFT (112 atoms): 118 s on one shared H100.", "relaxations with a learned potential, and not DFT, 2 runs (112 to 116 atoms): 2 to 3 s each on one shared H100.", "rev-vdW-DF2 relaxation of a slab in our DFT code, 10 runs (112 to 116 atoms): 119 to 319 s each on 16 vCPUs (AMD EPYC).", "rev-vdW-DF2 single point on a slab in our DFT code, with a search for lower electronic states, 5 runs (112 to 116 atoms): 30 to 404 s each on 16 vCPUs (AMD EPYC, Intel Xeon).", "a search for a fragment's poses with the learned potential PET-MAD (100 atoms): 365 s on 16 vCPUs (Intel Xeon).", "a search for a fragment's poses among spectators with the learned potential PET-MAD (116 atoms): 1,175 s on 16 vCPUs (AMD EPYC).", "r²SCAN+rVV10 single point on a slab in our DFT code, with a search for lower electronic states, 3 runs (112 to 116 atoms): 135 to 345 s each on 16 vCPUs (AMD EPYC, Intel Xeon).", "optB88-vdW single point on a slab in our DFT code, with a search for lower electronic states, 3 runs (112 to 116 atoms): 37 to 72 s each on 16 vCPUs (AMD EPYC, Intel Xeon).", "RPBE single point on a slab in our DFT code, with a search for lower electronic states, 3 runs (112 to 116 atoms): 26 to 35 s each on 16 vCPUs (AMD EPYC).", "rev-vdW-DF2 force constants of an adsorbate by finite differences in our DFT code (116 atoms): 436 s on 16 vCPUs (AMD EPYC)."]}